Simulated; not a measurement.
{"formula": "La3Te2S", "space_group": "C2/m", "property": "plasma frequency and Fermi velocity", "method": {"name": "r²SCAN+rVV10", "program": "The DFT code and BoltzTraP2 26.3.1", "known_error": "In our tests on 28 metals, its plasma frequencies missed the measured ones by 13% in the median and were mostly too high, most of all in the magnets Fe and FeSn, at 1.7 and 2.6 times the measured."}, "notes": ["BoltzTraP2 interpolated the bands from 1241 irreducible k-points. The sums over the Fermi surface are at 300 K, without spin–orbit coupling. The plasma frequency is Drude's, unscreened. All electrons are taken to have one mean free path λ, which isn't calculated. Correlations that make electrons heavier are left out."], "values": {"plasma_frequency_eV": 2.69, "rms_fermi_velocity_1e5_m_per_s": 4.45, "resistivity_times_mean_free_path_1e-16_ohm_m2": 32.0, "lowest_plasma_frequency_eV": 1.56, "highest_plasma_frequency_eV": 3.14, "resistivity_times_mean_free_path_along_best_axis_1e-16_ohm_m2": 24.3, "resistivity_times_mean_free_path_along_worst_axis_1e-16_ohm_m2": 82.7}, "structure": {"cell": {"a": 7.638, "b": 13.223, "c": 7.753, "beta": 109.18}, "sites": [["La", "4i", 0.2178, 0, 0.7161], ["La", "8j", 0.2485, 0.1766, 0.2783], ["Te", "2a", 0, 0, 0], ["Te", "2d", 0, 0.5, 0.5], ["Te", "4g", 0, 0.3408, 0], ["S", "4h", 0, 0.1682, 0.5]], "relaxed_in": "r²SCAN+rVV10", "starting_structure": "a calculated one from the Alexandria database"}, "ground_state": {"method": "r²SCAN+rVV10", "program": "dft", "energy_above_hull_meV_per_atom": 24, "magnetic_order": "none"}, "notes_on_the_results": {"notes": ["The plasma frequency is 3.14 eV along b, 3.09 along a and 1.56 normal to the ab plane, with a root mean square of 2.69. On their own k-mesh, these sums have 0.43 states per eV and atom at the Fermi level.", "The resistivity times λ is 24.3 × 10⁻¹⁶ Ω m² along b, 24.7 along a and 82.7 normal to the ab plane, with a harmonic mean of 32.0."]}, "run_times": {"this_property": ["r²SCAN+rVV10 single point with band energies, 7 runs (12 atoms, 5×5×5 k-mesh): from 13 s (bands at 68 k-points) to 56 s (bands at 1,241 k-points) on 16 vCPUs, summing to 4.0 min.", "BoltzTraP2, band interpolation and Boltzmann transport, 4 runs (12 atoms, 7 bands): from 2 s (68 irreducible k-points) to 8 s (1,241 irreducible k-points) on 4 vCPUs (AMD EPYC), summing to 15 s.", "Together these used 65 vCPU-minutes."]}}